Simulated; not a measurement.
{"film": "Cu", "face": "Cu(111)", "precursor": "Cu(P(CH3)3)(acac)", "co_reactants": ["B2H6"], "abbreviations": {"Hacac": "acetylacetone (enol), C5H8O2", "acac": "acetylacetonate, C5H7O2"}, "about": "A calculated cycle of thermal atomic layer deposition (ALD), in growth on one face of the film itself, so it says nothing of nucleation on another material. Its values are calculated, and use a measurement only where they say so. The precursor and the process may never have been tried, and volatility wasn't calculated. * marks an adsorbed species, (g) a gas and (s) a solid. Formulas show which atoms are joined, and no multiple bonds.", "caveat": "In rev-vdW-DF2's tests of this slab with Cl, CO and an adatom, a finer k-mesh than the energies' moved an energy of adsorption by up to 0.02 eV (1.4%), a wider cell (where the site was the same) by 0.03 eV (2.2%), and more held layers by 0.04 eV (3.0%), where the percentages are of those energies' mean size.", "series": ["Thermal ALD on Cu(111) with B2H6, in which the metal's precursor changes", "Thermal ALD on Cu(111) from Cu(P(CH3)3)(acac), in which the co-reactant changes", "Thermal ALD from Cu(P(CH3)3)(acac) and B2H6, in which the film or its face changes"], "conditions": "Cu(P(CH3)3)(acac) at 10 Pa for 2 s, then B2H6 at 100 Pa for 10 s, each followed by 5 s in vacuum. Single BH3 units are in equilibrium with larger molecules, which are taken to land as such units with no barrier.", "method": {"slab": "The slab was cut from the crystal at rev-vdW-DF2's lattice (a = 3.608 Å), and is 6.2 Å thick, with its lowest 50% of atoms held.", "dft": "Plane-wave PAW DFT in our DFT code. Each adsorbed fragment and each step was calculated alone on a slab about 11 to 14 Å wide. Learned potentials proposed poses and paths, and rev-vdW-DF2 gave the structures and the adsorbates' harmonic vibrations. r²SCAN+rVV10, optB88-vdW and RPBE are single points on those. optB88-vdW is close kin to rev-vdW-DF2, so their agreement shows little. RPBE has no dispersion, and can leave a molecule unbound on those structures, which acts as a false barrier to its landing, so its kinetics means little for bulky precursors.", "network": "The steps were listed by rule: the loss of each ligand, the scissions of small fragments, chosen transfers of H and of ligands, and the ways to volatile products. A step outside that list may be faster. A metal complex or silane that any of our cycles doses is taken only in the pose in which it lands, even where a step makes it on the face. Some have a form that is lower by 0.2 to about 2 eV, so such a step can be far too slow. A larger ligand breaks down only by the one or two routes that a rough search with the learned potential PET-MAD found easiest, and takes H in one order. That choice matters: for one Ru precursor, adding other cycles' carbon fragments cut the growth 7 to 600 times, and the precursor's own deposition thousands of times.", "rates": "Harmonic transition-state theory, on the adsorbates' own modes less a saddle's lowest, with those under 50 cm⁻¹ raised to that, and ideal gases with their full entropy. There's no tunnelling, and equivalent paths count once. Diffusion and a molecule's landing in its adsorbed state are assumed to have no barrier. An atom joins or leaves a solid, with no barrier, as a bare adatom. On a flat face a lone one usually lies well above the solid, so the last ligand may leave more easily at a real step or island. A metal atom can also do so with one of the face's O, as at a kink, and in a further run with one halogen. Either can give etching, which may or may not be real. Where DFT's layers of a compound film's own elements, or of Al or Zn, gather into islands, atoms also pass straight between those and the solids, which can speed etching as well as growth, though a step's values are a lone adatom's. Other atoms first have to leave theirs.", "simulation": "Our own mean-field rate equations, with 15 sites a nm² and nothing fitted to measurements, ran from the clean face for up to 100 cycles. Residues can go on building up for thousands, so even a growth that isn't marked as still changing may later fall, or stop. By-products never return, one with a metal, Si or B but no C or H leaves no faster than its vapour pressure in that functional allows (where it isn't also a reactant, and the calculated solids and 100 Pa of O2 can make it up; RPBE's is often many powers of ten above the others', and can give false etching), and the face keeps its structure. In a cycle, residues stay on top and block the face, and a solid that their chemical potentials favour is only noted. The precursor was also run by itself, on the steps that all its cycles on this face share, and once more with its metal's carbides, nitrides, oxides and phosphides free to grow and one atomic layer of the film within reach. Any carbon of its own can also become graphite, with no barrier, in a third such run, and in no other. In those three its own O, and its N except on a nitride, are crowded as its other fragments are. No other solid has a surface of its own, so the model can miss the growth of an oxide that ends a real window. The cycles ended sooner only where they repeated exactly, or were very slow to integrate. Any others are marked as still changing if their deposit varied by over 5% plus 0.005 atoms a nm² in the last 30, unless they swing. A swing's mean can depend on the time steps. Si or B that nothing takes up stays adsorbed, so its dose limits itself by assumption. Bare foreign adatoms that are under 1e-20 a site name no solid, unless the face also holds islands of them, or bare carbon chains.", "crowding": "A fragment's binding weakens as in DFT's layers of it, or of one with the same two or more atoms other than H, and steeply beyond the densest, which a small cell can make too sharp for a large ligand. Any other, and NH3, is raised by the layer's spreading pressure times its van der Waals footprint, and if it's volatile by at most its binding. Any attraction in DFT's layers is left out, unless single atoms gather into islands. A gas with a calculated vapour pressure counts as volatile above 1e-4 Pa, a sharp switch that can itself start or stop the growth. Only this cycle's own layers lend their curves, so another cycle on this face may crowd the same fragment differently. A molecule that may lie on top of the layer takes almost no room, so one that evaporates slowly can pile up past a layer. A metal complex's saddle is raised as its reactants are, and any other by the mean of its two sides. There are no hydrogen bonds between unlike species, so NH3 and H2O are hindered too much. In 5678 of our rev-vdW-DF2 calculations of a fragment or a saddle in a layer of another, made after this rule was chosen, the mean rise was 0.52 eV, and 0.80 eV by this rule, whose mean error was 0.50 eV (77% of the rises' mean size). 40% of those layers were of O, CO, Cl or F, and 75% on pure metals. A full layer can jam, since a step's products need their whole size in it, which can give a false lack of growth. Growth can be very sensitive to those sizes: making one residue 7% smaller cut one cycle's a hundredfold, and giving fragments that differ only in H their own sizes, in place of one, moved some onsets by over 200 K, in several functionals alike. The model also assumes that H crowds only H, that bare metal atoms crowd only each other, that a co-reactant's own O, N, halogen, Si, B, Al or Zn species crowd only each other (but for O beside a halide or oxide precursor), and that all the rest crowd each other. In DFT's layers those groups do crowd each other. The assumption stands in for a real layer's defects and for reactions on top of it, so the groups' amounts can add up to more than a real face holds. One further run has a single group. Where a layer was calculated in two cells, and its lone fragment binds more strongly in the wider one than in the narrower, that gain is left out, as is any smaller repulsion. B with one or two H or halogens and no layer of its own is assumed to be crowded as B is, since by its footprint a full layer of B could never leave."}, "checks_against_measurements": ["This model missed our pass mark against published processes (70% of each outcome right, and temperatures within 50 K, better than guessing their median and 75% in order). So did an earlier version, whose cases guided its changes. It ran at its own doses, on flat faces, and is fitted to no case, but wasn't built blind to any. Growth counted, self-limited or not, at any temperature that the paper tried, unless one foreign solid stayed favoured. The figures are rev-vdW-DF2's. Its new cases are too few for a pass. Of 6 processes that grew the metal, it grew it in 3, but all of those are just old cases with one more dose. In 6 that grew an oxide or a nitride, it grew no metal, but nothing else either. For 7 precursors, its temperatures of decomposition were a mean 219 K from the published ones (42% of the absolute temperature; +162 K with its sign), or 120 K (23%; +40 K) if their carbon can become graphite, against 85 K for guessing their median. Many of the published ones are only upper bounds, and one is disputed. On the old cases, which are no test of the changes, it grew the metal in 19 of the 24 that did (RPBE in 4, and rev-vdW-DF2 in 2 if every adsorbate crowds every other), and wrongly in 3 of the 11 that didn't. It was off by 78 K (16%; +58 K) in 18 lowest reported temperatures of growth, against 47 K for guessing, and by 267 K (50%; +255 K) in 8 of decomposition, or 126 K (24%; +37 K) with graphite, against 86 K. Temperatures outside 50 to 650 °C count as those ends, and without graphite 9 of the 15 precursors didn't decompose below 650 °C. Most of the processes that grew the metal burn the ligands of Ru, Rh or Ir, and none confirms the model's growth from a chloride, or of a silicide or an aluminide.", "The model also missed our pass mark on published processes for Co, Cu, Ni, Pt, W and four nitrides, with no silicide or aluminide among them. They were listed beforehand, but the model was then changed after runs on closely related cycles, and a few weren't calculated. In rev-vdW-DF2 it grew the metal in 13 of 15 that did (7 if every adsorbate crowds every other, and 4 in RPBE), though two of those were only a Cu precursor's own decomposition. The count stayed at 13 until more of nitrogen's steps were added, which made it 14, but that came after these results had been seen, so the gain is no test. It grew the metal in just 2 of 12 more that had been set aside as poorer tests. It grew a conducting nitride in 2 of 10 that did, and only from 450 °C. Of 28 that gave an oxide, another nitride or nothing, it wrongly grew the conductor in 11 (4 with that crowding), and nothing in 14. With O₂ or O₃ as the only co-reactant, all 12 processes of Co, Cu, Ni and W really gave oxides, but it gave the metal in 7. It was off by a mean 122 K (23% of the absolute temperature; +89 K with its sign) in 11 lowest reported temperatures of growth, most of all on the nitrides, against 79 K for guessing their median. In 11 temperatures of decomposition, many only bounds and none on Cu or Ni, it was off by 264 K (51%; +264 K), or 135 K (26%; +84 K) with graphite, against 66 K. Those figures count as 650 °C the 2 that didn't grow below that, and the 7 that didn't decompose (1 with graphite).", "Against the tabulated enthalpies of 26 whole reactions of 12 precursors (halides, carbonyls and RuO₄), for each molecule of precursor, the mean absolute error was 1.57 eV (47% of the mean size) in rev-vdW-DF2, 1.59 (47%) in r²SCAN+rVV10, 1.94 (57%) in optB88-vdW and 1.76 (52%) in RPBE. Every one was too far uphill in every method, so the methods' spread doesn't show this error. VASP repeated three of them in all but RPBE, and was a further 0.05 to 0.36 eV uphill (2% to 13% of the error). In rev-vdW-DF2, 93 differences between them of over 0.3 eV (5.1 on average) were 15% off, and 95% had the right sign. So rev-vdW-DF2 missed our pass mark (0.5 eV and 15%). For 3 that burn two precursors' ligands, the mean absolute error was 5.53 eV (8.9% of the mean size) in rev-vdW-DF2, 4.46 (7.1%) in r²SCAN+rVV10, 5.67 (9.1%) in optB88-vdW and 4.88 (7.8%) in RPBE. So rev-vdW-DF2 missed our pass mark (the same).", "Against 15 barriers of small molecules on Ru, Rh, Ir and NiAl, derived from measurements (three are those of functionals that match molecular beams, one of them RPBE), the mean absolute error was 0.41 eV (46% of the mean size) in rev-vdW-DF2, 0.50 (55%) in r²SCAN+rVV10, 0.35 (39%) in optB88-vdW and 0.16 (18%) in RPBE. On average rev-vdW-DF2 put the 7 from the gas 0.56 eV (77%) too low, the 5 splittings on the surface 0.29 eV (31%) too low and the 3 recombinations 0.28 eV (22%) too high. In rev-vdW-DF2, 29 differences between them of over 0.2 eV (0.87 on average) were 58% off, and 86% had the right sign. So rev-vdW-DF2 missed our pass mark (0.2 eV and 25%, with differences under 50% off and 85% right in sign). RPBE met it. Trends between faces are barely tested. No measured case had a halogen, a precursor or a large ligand, or was on Mo or a silicide.", "Against 9 binding energies of H, O and small molecules on Ru, Rh and Ir, derived from measurements, the mean absolute error was 0.33 eV (29% of the mean size) in rev-vdW-DF2, 0.49 (43%) in r²SCAN+rVV10, 0.33 (29%) in optB88-vdW and 0.29 (25%) in RPBE. In rev-vdW-DF2, all of them were too strong. RPBE's error is mostly that of NH₃ and two alkanes, which it binds too weakly or not at all. In rev-vdW-DF2, 7 differences between them of over 0.2 eV (0.61 on average) were 25% off, and 100% had the right sign. So rev-vdW-DF2 missed our pass mark (0.2 eV and 25%, with differences under 50% off and 85% right in sign). Trends between faces are barely tested. No measured case had a halogen, a precursor or a large ligand, or was on Mo or a compound."], "this_network": {"fragments": 69, "steps": {"with a saddle": 93, "with an estimated top": 2}, "layers": 15}, "how_steps_are_given": "Each functional's list is the reaction energy and the barrier (electronic, in eV), and log10 of the rate constant per second at 200, 300 and 400 °C. All are for the bare face, and count from reactants that lie apart, so crowding changes them. A rate is the constant times each reactant's coverage, and a landing's is for one site at its dose's pressure. The bonds and the prefactor are rev-vdW-DF2's, and the prefactor goes with the electronic barrier at 300 °C. The lists of fastest steps rank only scissions, chosen transfers and desorption, and not additions or most other reverse steps, which may be faster.", "cycle": {"simulation": "rev-vdW-DF2's at 50 °C", "outcome": "unlimited growth", "its last cycle's balance for each Cu atom, to two figures, without traces but with side reactions, which an endless supply of gas can make huge": "2 Cu(P(CH3)3)(acac)(g) → Cu(s) + Cu(acac)2(g) + 2 P(CH3)3(g)", "route": "One closed route along that cycle's net flows, for one unit of Cu. Others run beside it, so its net reaction needn't be the balance. On balance this route takes up no B2H6.", "net": {"reaction": "2 Cu(P(CH3)3)(acac)(g) → Cu(s) + Cu(acac)2(g) + 2 P(CH3)3(g)", "electronic energy, and free energy at 200, 300 and 400 °C with each gas at 1 bar, in eV": {"rev-vdW-DF2": [0.54, -0.07, -0.18, -0.28], "r²SCAN+rVV10": [0.28, -0.33, -0.44, -0.55], "optB88-vdW": [0.55, -0.06, -0.17, -0.28], "RPBE": [0.63, 0.02, -0.09, -0.19]}, "agreement": "The functionals agree on the sign at 300 °C, where they differ by up to 0.35 eV, or 159% of its mean size.", "by_other_methods": {"about": "Enthalpy at 298 K, partly from measurement. The gases and the solid's free atoms are in each method, in Gaussians, with rev-vdW-DF2's vibrations. The atoms condense by their elements' measured enthalpies of sublimation (CRC Handbook, 2000), and a compound forms from its elements in rev-vdW-DF2. It has no spin–orbit coupling, whose lowering of a heavy atom would put deposition further downhill. No rate or simulation uses it. Against the tabulated enthalpies of 12 reductions of gaseous halides and oxides by H₂, the mean absolute error was 0.46 eV (20% of the mean size) in ωB97M-V, 0.55 (23%) in ωB97M(2) and 0.35 (15%) in CCSD(T). So ωB97M-V missed our pass mark (0.5 eV and 15%). On the 26 reactions by which the slabs' methods were checked, the mean absolute error was 0.72 eV (21% of the mean size) in ωB97M-V, 0.85 (25%) in ωB97M(2) and 0.32 (9.4%) in CCSD(T). On the 3 that burn ligands, the mean absolute error was 1.68 eV (2.7% of the mean size) in ωB97M-V, 1.68 (2.7%) in ωB97M(2) and 0.32 (2.1%) in CCSD(T) (on the 1 that gave a value). No scored case had Rh or Ir.", "enthalpy_at_25_°C_eV": {"ωB97M-V": 0.35, "ωB97M(2)": 1.18}}}, "doses": [{"dose": "Cu(P(CH3)3)(acac)", "sum": "2 Cu(P(CH3)3)(acac)(g) → Cu(s) + Cu(acac)2(g) + 2 P(CH3)3(g)", "steps": [{"step": "Cu(P(CH3)3)(acac)(g) → Cu(P(CH3)3)(acac)*", "times": "2", "rev-vdW-DF2": [-1.8, 0.0, 3.7, 3.7, 3.6], "r²SCAN+rVV10": [-2.34, 0.0, 3.7, 3.7, 3.6], "optB88-vdW": [-2.01, 0.0, 3.7, 3.7, 3.6], "RPBE": [0.26, 0.26, -4.7, -4.1, -3.6]}, {"step": "Cu(P(CH3)3)(acac)* → Cu(acac)* + P(CH3)3*", "times": "2", "rev-vdW-DF2": [-0.07, 0.37, 8.0, 8.7, 9.2], "r²SCAN+rVV10": [-0.1, 0.32, 8.6, 9.2, 9.6], "optB88-vdW": [0.0, 0.39, 7.8, 8.6, 9.1], "RPBE": [-0.36, 0.61, 5.4, 6.6, 7.4], "bonds_at_the_saddle": "Cu–P 2.53 Å", "log10_prefactor": 12.0}, {"step": "Cu(acac)* → Cu* + acac*", "rev-vdW-DF2": [0.57, 0.67, 5.7, 7.0, 7.8], "r²SCAN+rVV10": [0.52, 0.65, 5.9, 7.1, 7.9], "optB88-vdW": [0.53, 0.62, 6.3, 7.4, 8.2], "RPBE": [0.96, 1.08, 1.3, 3.3, 4.7], "bonds_at_the_saddle": "Cu–O 2.54 Å", "log10_prefactor": 12.8}, {"step": "Cu(acac)* + acac* → Cu(acac)2*", "rev-vdW-DF2": [0.04, 0.14, 10.9, 11.1, 11.3], "r²SCAN+rVV10": [0.05, 0.14, 10.8, 11.1, 11.3], "optB88-vdW": [-0.02, 0.09, 11.4, 11.6, 11.7], "RPBE": [0.54, 0.54, 7.2, 8.2, 9.0], "bonds_at_the_saddle": "Cu–O 2.41 Å", "log10_prefactor": 12.4}, {"step": "Cu(acac)2* → Cu(acac)2(g)", "rev-vdW-DF2": [1.55, 1.55, 1.6, 4.4, 6.4], "r²SCAN+rVV10": [2.0, 2.0, -3.2, 0.4, 2.9], "optB88-vdW": [1.8, 1.8, -1.0, 2.2, 4.5], "RPBE": [-0.94, 0.0, 13.0, 13.1, 13.1], "log10_prefactor": 18.0}, {"step": "P(CH3)3* → P(CH3)3(g)", "times": "2", "rev-vdW-DF2": [1.46, 1.46, 1.7, 4.2, 6.0], "r²SCAN+rVV10": [1.77, 1.77, -1.5, 1.5, 3.7], "optB88-vdW": [1.51, 1.51, 1.2, 3.8, 5.6], "RPBE": [0.48, 0.48, 12.2, 12.8, 13.1], "log10_prefactor": 17.1}, {"step": "Cu* → Cu(s)", "reaction_energy_eV": {"rev-vdW-DF2": -0.81, "r²SCAN+rVV10": -0.97, "optB88-vdW": -0.76, "RPBE": -0.7}}]}]}, "competing_reactions": {"fastest_steps_of_each_reactant_and_ligand": {"Cu(P(CH3)3)(acac)*": [{"step": "Cu(P(CH3)3)(acac)* → Cu(P(CH3)3)* + acac*", "rev-vdW-DF2": [0.33, 0.37, 9.1, 9.7, 10.2], "r²SCAN+rVV10": [0.28, 0.33, 9.5, 10.1, 10.5], "optB88-vdW": [0.36, 0.37, 9.0, 9.7, 10.2], "RPBE": [0.06, 0.37, 9.0, 9.7, 10.2], "bonds_at_the_saddle": "Cu–O 2.34 Å", "log10_prefactor": 13.0}, {"step": "Cu(P(CH3)3)(acac)* → Cu(acac)* + P(CH3)3*", "values": "as above"}, {"step": "Cu(P(CH3)3)(acac)* + H* → Cu(P(CH3)3)* + Hacac*", "note": "Its top isn't a converged saddle, but is held where a learned potential's was.", "rev-vdW-DF2": [0.24, 0.9, 4.6, 6.2, 7.4], "r²SCAN+rVV10": [0.56, 1.08, 2.7, 4.6, 6.0], "optB88-vdW": [0.27, 0.95, 4.1, 5.8, 7.0], "RPBE": [-0.36, 0.87, 4.9, 6.5, 7.6], "log10_prefactor": 14.2}, {"step": "Cu(P(CH3)3)(acac)* → Cu(P(CH3)3)(acac)(g)", "rev-vdW-DF2": [1.8, 1.8, -0.5, 2.7, 4.9], "r²SCAN+rVV10": [2.34, 2.34, -6.2, -2.0, 1.0], "optB88-vdW": [2.01, 2.01, -2.7, 0.9, 3.4], "RPBE": [-0.26, 0.0, 13.0, 13.1, 13.1], "log10_prefactor": 18.6}], "BH3*": [{"step": "BH3* → BH2* + H*", "rev-vdW-DF2": [0.46, 0.64, 7.1, 8.2, 9.0], "r²SCAN+rVV10": [0.44, 0.66, 6.9, 8.0, 8.8], "optB88-vdW": [0.48, 0.67, 6.9, 8.0, 8.8], "RPBE": [0.41, 0.6, 7.6, 8.6, 9.3], "bonds_at_the_saddle": "B–H 2.00 Å", "log10_prefactor": 13.9}, {"step": "BH3* → BH3(g)", "rev-vdW-DF2": [1.43, 1.43, 1.4, 4.0, 5.8], "r²SCAN+rVV10": [1.79, 1.79, -2.4, 0.8, 3.1], "optB88-vdW": [1.28, 1.28, 3.0, 5.2, 6.8], "RPBE": [0.85, 0.85, 7.5, 9.0, 10.1], "log10_prefactor": 16.5}], "acac*": [{"step": "acac* → CH3C(O)CHC(CH2)O* + H*", "rev-vdW-DF2": [0.44, 1.16, 1.4, 3.2, 4.5], "r²SCAN+rVV10": [0.18, 1.05, 2.5, 4.1, 5.3], "optB88-vdW": [0.57, 1.29, -0.1, 2.0, 3.5], "RPBE": [0.95, 1.57, -3.0, -0.4, 1.4], "bonds_at_the_saddle": "C–H 1.68 Å", "log10_prefactor": 13.4}, {"step": "acac* → CH3C(CH)O* + CH3CO*", "rev-vdW-DF2": [1.1, 1.28, -0.8, 1.4, 3.1], "r²SCAN+rVV10": [1.03, 1.26, -0.6, 1.6, 3.2], "optB88-vdW": [1.2, 1.38, -1.9, 0.6, 2.3], "RPBE": [1.09, 1.5, -3.2, -0.5, 1.4], "bonds_at_the_saddle": "C–C 2.19 Å", "log10_prefactor": 12.7}], "P(CH3)3*": [{"step": "P(CH3)3* → P(CH3)3(g)", "values": "as above"}, {"step": "P(CH3)3* → P(CH3)2* + CH3*", "rev-vdW-DF2": [0.85, 1.66, -4.4, -1.4, 0.7], "r²SCAN+rVV10": [0.63, 1.66, -4.4, -1.4, 0.8], "optB88-vdW": [0.95, 1.71, -4.9, -1.8, 0.4], "RPBE": [1.01, 1.84, -6.2, -2.9, -0.5], "bonds_at_the_saddle": "C–P 2.58 Å", "log10_prefactor": 13.3}]}, "the_precursor_alone": {"about": "One dose and purge of the precursor on the clean face at 400 °C, in rev-vdW-DF2's simulation.", "gases_given_off_less_taken_up_per_nm2": {"Cu(P(CH3)3)(acac)(g)": -88, "P(CH3)3(g)": 88, "Cu(acac)2(g)": 38, "CH2CO(g)": 6.7, "Hacac(g)": 5.1, "H2O(g)": 2.6, "CH3CCH(g)": 2.4}, "left_on_each_nm2": {"CH3C(C)O*": 2.9, "CH2CC*": 1.2, "O*": 1.1, "CH3CC*": 0.084, "CH3C(CH)O*": 0.054}, "one_of_its_routes": "Cu(P(CH3)3)(acac)(g) → 1/2 Cu(s) + 1/2 Cu(acac)2(g) + P(CH3)3(g)", "steps": [{"step": "Cu(P(CH3)3)(acac)(g) → Cu(P(CH3)3)(acac)*", "values": "as above"}, {"step": "Cu(P(CH3)3)(acac)* → Cu(acac)* + P(CH3)3*", "values": "as above"}, {"step": "Cu(acac)* → Cu* + acac*", "times": "1/2", "values": "as above"}, {"step": "Cu(acac)* + acac* → Cu(acac)2*", "times": "1/2", "values": "as above"}, {"step": "Cu(acac)2* → Cu(acac)2(g)", "times": "1/2", "values": "as above"}, {"step": "P(CH3)3* → P(CH3)3(g)", "values": "as above"}, {"step": "Cu* → Cu(s)", "times": "1/2", "values": "as above"}]}, "by_thermodynamics": {"about": "Each reactant's most favourable overall reaction by itself or with the film, whatever its rate, among the calculated solids and this network's gases, by rev-vdW-DF2's free energy at 300 °C.", "Cu(P(CH3)3)(acac)": {"reaction": "2 Cu(s) + Cu(P(CH3)3)(acac)(g) → Cu3P(s) + 3 C(s) + CO2(g) + 4 CH4(g)", "electronic energy, and free energy at 200, 300 and 400 °C with each gas at 1 bar, in eV": {"rev-vdW-DF2": [-2.34, -4.97, -5.47, -5.94], "r²SCAN+rVV10": [-2.42, -5.05, -5.55, -6.03], "optB88-vdW": [-2.23, -4.86, -5.36, -5.83], "RPBE": [-2.19, -4.82, -5.31, -5.79]}, "agreement": "The functionals agree on the sign at 300 °C, where they differ by up to 0.24 eV, or 4% of its mean size."}, "B2H6": {"reaction": "B2H6(g) → 2 B(s) + 3 H2(g)", "electronic energy, and free energy at 200, 300 and 400 °C with each gas at 1 bar, in eV": {"rev-vdW-DF2": [-0.13, -1.41, -1.61, -1.82], "r²SCAN+rVV10": [0.07, -1.22, -1.42, -1.63], "optB88-vdW": [0.03, -1.26, -1.46, -1.67], "RPBE": [0.27, -1.01, -1.21, -1.42]}, "agreement": "The functionals agree on the sign at 300 °C, where they differ by up to 0.40 eV, or 28% of its mean size."}}, "decomposition_in_the_gas": {"method": "Single points in Gaussian bases in our DFT code, on PBE0-D3(BJ) structures, for the single steps that a search with the learned potential OrbMol-v2 found likeliest. Saddles have transition-state theory's rates, and bonds that break without one a ceiling, from rejoining at every collision. The rates are for 10 Pa of the vapour in 100 Pa of N2, and are forward ones alone, so less is lost where the products rejoin. Surfaces, chains and routes of several steps aren't counted, and can be far faster. Against 5 measured rates of silanes' and aluminium alkyls' eliminations at high pressure, the rates were off by a mean factor of 18.1 in ωB97M-V, 19.8 in PBE0-D3(BJ) and 86.0 in r²SCAN-D4. As free-energy barriers, in ωB97M-V, 8 differences between them of over 0.2 eV (0.68 on average) were 29% off, and 100% had the right sign. So ωB97M-V missed our pass mark (tenfold, with differences under 50% off and 85% right in sign). No transition metal's rate was checked, nor the slowing at low pressure. These rates aren't in the simulation.", "Cu(P(CH3)3)(acac)": {"fastest_at_400_°C": "Cu(P(CH3)3)(acac) → Cu(acac) + P(CH3)3", "log10 of a ceiling on the calculated channels' forward rate per second at 200, 300 and 400 °C": {"ωB97M-V": [-0.7, 2.6, 4.8], "PBE0-D3(BJ)": [-2.0, 1.4, 3.9], "r²SCAN-D4": [-4.5, -0.6, 2.1], "ωB97M(2)": [-3.0, 0.6, 3.1], "CCSD(T)": [-1.6, 1.8, 4.1]}}, "B2H6": {"fastest_at_400_°C": "BH3 → BH + H2", "doubts": ["These are the rates of the route through single BH3 alone, and neither the vapour's rate nor a ceiling on it: at 300 °C it's mostly oligomers, which may decompose far faster by themselves.", "The splitting of B2H6 isn't counted as decomposition. In ωB97M-V, under 0.1% of the formula units in 10 Pa are single BH3 at 100 °C, and 12.3% at 400 °C. The total lacks their reactions with each other, and the oligomers' own channels."], "log10 of the calculated channels' forward rate per second at 200, 300 and 400 °C": {"ωB97M-V": [-31.9, -23.5, -17.6], "PBE0-D3(BJ)": [-34.6, -25.7, -19.4], "r²SCAN-D4": [-33.9, -25.1, -19.0], "ωB97M(2)": [-32.9, -24.3, -18.2], "CCSD(T)": [-30.6, -22.4, -16.6]}}}}, "simulated_growth": {"about": "Simulated every 25 °C. Growth is the metal's atoms a nm² in the last cycle, and counts from 0.15. It's unlimited, as in chemical vapour deposition, if it's over 30 or if a dose of the precursor by itself still deposits over a quarter as much after 200 to 1,900 s of it, on the shared steps, which lack any traps or routes that this cycle's add. That deposit may then still be changing, by tenfold or more. What one reactant deposits otherwise is named at about that share, and etching is a net loss of the metal. Such rates assume an endless supply of gas. Self-limited growth needn't be saturated, since the cycle may clear the residues that stop a reactant by itself. A window is where growth is self-limited, the metal's share of the deposit is within 9 at.% of the film's, the precursor doesn't go on depositing with its residues, and no foreign solid is named. One is named only if it's favoured at the end of every dose (in unlimited growth, of the precursor's), among the elements and the incomplete set of compounds, nearly all binary, that were calculated. The face also has to hold over one atom a nm² of each of its foreign elements, even if only in whole ligands, so a solid may be favoured within a window too. Of several, the one that gains most for each of its atoms is named, though another may be more stable. All four functionals put every checked deposition from a halide, a carbonyl or RuO4 too far uphill, by about half of its enthalpy's mean size, so a lack of growth, or etching, may be false even where they agree.", "doubt": "The precursor's carbon has no sink in the model's main runs, so any that stays shuts the face, and limits the growth by assumption. A lack of deposition by the precursor alone, or a window's upper end, is therefore no sign that it's stable. In the other limit, if its carbon can also become graphite with no barrier, which may be too easy, the precursor alone first goes on depositing at 50 °C in rev-vdW-DF2. Only bare C atoms and chains become graphite, so any other fragments can jam the face, and delay that by over 100 K. Growth counts as self-limited at 200 °C in r²SCAN+rVV10; 175 to 200 °C in optB88-vdW, though it's unlimited at a lower temperature. Only thresholds tell the two apart, so it may still rise in step with the dose. ", "rev-vdW-DF2": {"°C": [100, 150, 200, 250, 300, 350, 400], "Cu in a cycle": [30000, 780, 0.0068, 0, 0.019, 0, 0], "Cu from the precursor alone, with no sink for its carbon": [19000, 2100, 0.0054, 0, 0.014, 0.017, 0], "Cu from the precursor alone, if its residues can form solids, and its carbon graphite, with no barrier": [19000, 2100, 0.0055, 0, 0.014, 0.017, 0], "still_changing_in_the_last_cycle": "150, 325, 450 to 500, 550 and 600 to 625 °C", "earlier_cycles_that_did_grow_where_the_last_doesn't,_if_ten_or_more": {"175 °C": 39, "200 °C": 11, "325 °C": 14, "350 °C": 11}, "where_the_layer_swings_from_cycle_to_cycle_so_that_the_last_ones'_mean_is_given": "525 °C", "C left in broken ligands by its first dose": [0.78, 3.4, 10, 17, 17, 14, 13]}, "r²SCAN+rVV10": {"°C": [100, 150, 200, 250, 300, 350, 400], "Cu in a cycle": [30000, 71000, 0, 0, 0.0056, 0], "Cu from the precursor alone, with no sink for its carbon": [2600, 13000, 0, 0, 0, 0.0063, 0.011], "Cu from the precursor alone, if its residues can form solids, and its carbon graphite, with no barrier": [2600, 13000, 0, 0, 0, 0.01, 0.021], "still_changing_in_the_last_cycle": "200, 450 to 550 and 625 to 650 °C", "earlier_cycles_that_did_grow_where_the_last_doesn't,_if_ten_or_more": {"225 °C": 30, "250 °C": 10}, "C left in broken ligands by its first dose": [4.6, 7.6, 13, 12, 17, 17, 16]}, "optB88-vdW": {"°C": [100, 150, 200, 250, 300, 350, 400], "Cu in a cycle": [58000, 78000, 1.1, 0.031, 0.092, 0.037, 0], "Cu from the precursor alone, with no sink for its carbon": [56000, 74000, 0.02, 0.01, 0.029, 0.029, 0], "the same if its residues can form solids": [56000, 74000, 0.025, 0.017, 0.029, 0.062, 0.11], "Cu from the precursor alone, if its residues can form solids, and its carbon graphite, with no barrier": [56000, 74000, 0.025, 0.017, 0.029, 0.062, 0.12], "still_changing_in_the_last_cycle": "175, 225, 275 to 350, 450 to 525 and 575 °C", "earlier_cycles_that_did_grow_where_the_last_doesn't,_if_ten_or_more": {"225 °C": 40, "250 °C": 11, "275 °C": 15, "300 °C": 43, "325 °C": 60, "350 °C": 33, "375 °C": 15, "400 °C": 10}, "C left in broken ligands by its first dose": [0.081, 0.45, 4.9, 16, 17, 15, 12]}, "RPBE": {"°C": [100, 150, 200, 250, 300, 350, 400], "Cu in a cycle": [0, 0, 0, 0, 0, 0, 0], "Cu from the precursor alone, with no sink for its carbon": [0, 0, 0, 0, 0, 0, 0], "Cu from the precursor alone, if its residues can form solids, and its carbon graphite, with no barrier": [0, 0, 0, 0, 0, 0, 0], "C left in broken ligands by its first dose": [0, 0, 0, 0, 0, 0, 0], "at_400_°C_where_the_cycles_give_no_growth": {"left_on_each_nm2": {"B*": 24}, "most_limiting_step": "Cu(P(CH3)3)(acac)* → Cu(P(CH3)3)* + acac*, in the dose and purge of Cu(P(CH3)3)(acac). Its barrier on the bare face is 0.37 eV. Made ten times faster both ways, it raises the growth a few cycles later from 5.8e-06 to 4.7e-05, the most of 23 tried that pile up no residue. Over the last 20 of 200 more cycles the mean growth is 4.7e-05 with that haste, and 5.8e-06 without."}}, "rev-vdW-DF2, if every adsorbate crowds every other": {"50 to 125 °C": "unlimited growth", "150 °C": "unlimited growth, with solid B2O3 favoured", "175 to 250 °C": "no growth of Cu, with solid B2O3 favoured", "275 to 650 °C": "no growth of Cu, with solid B favoured"}}, "one_simulated_cycle": {"about": "Cycle 4 of rev-vdW-DF2's simulation at 50 °C, on each nm². Only the largest amounts are given.", "doses": [{"dose": "Cu(P(CH3)3)(acac)", "gases_given_off_less_taken_up": {"Cu(P(CH3)3)(acac)(g)": -3600, "P(CH3)3(g)": 3600, "Cu(acac)2(g)": 1800, "Hacac(g)": 0.11, "H2(g)": 0.035, "BH2OC(CH3)(CHC(CH3)(O))(g)": 0.028}, "left_after_its_purge": {"acac*": 2.3, "P(CH3)3*": 0.19, "H*": 0.12}}, {"dose": "B2H6", "gases_given_off_less_taken_up": {"BH2OC(CH3)(CHC(CH3)(O))(g)": 2.3, "B2H6(g)": -1.2, "H2(g)": 1.1}, "left_after_its_purge": {"H*": 0.27, "P(CH3)3*": 0.19}}]}, "simulated_window_up_to_400_°C": {"rev-vdW-DF2": "none", "r²SCAN+rVV10": "none", "optB88-vdW": "none", "RPBE": "none", "agreement": "No functional has one.", "rev-vdW-DF2, if every adsorbate crowds every other": "none", "self-limited growth, without the window's other conditions": {"rev-vdW-DF2": "none", "r²SCAN+rVV10": "200 °C", "optB88-vdW": "175 to 200 °C", "RPBE": "none"}}}